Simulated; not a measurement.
{"formula": "Cs3TcH8", "space_group": "I-42m", "property": "refractive index and optical absorption", "method": {"name": "r²SCAN by independent particles, moved to HSE06's gap, without excitons, local fields, phonons or spin–orbit coupling", "program": "dft", "known_error": "In our tests on 54 crystals with direct gaps over 1.2 eV, it missed the refractive index measured below the gap by 3% on average, while Abbe numbers were about a quarter too high, and absorption near the edge was often only half the measured."}, "notes": ["The onsets share the error of HSE06's gap. In our tests on 150 semiconductors to which it gave 1 to 4 eV, HSE06 missed the measured gap by 0.3 eV on average, and was up to about 1 eV too narrow in ionic ones.", "The remaining notes are on the crystal's structure and ground state.", "The gap in r²SCAN is typically 20 to 30% too narrow, by our tests."], "structure": {"cell": {"a": 6.885, "c": 8.622}, "sites": [["Cs", "2a", 0, 0, 0], ["Cs", "4d", 0, 0.5, 0.25], ["Tc", "2b", 0, 0, 0.5], ["H", "8i", 0.0987, 0.0987, 0.3396], ["H", "8i", 0.1728, 0.1728, 0.549]], "relaxed_in": "r²SCAN", "starting_structure": "a guess, made by putting other elements into another crystal's structure, and relaxing or resizing it with learned potentials"}, "values": {"refractive_index_at_long_wavelengths": 1.84, "electronic_permittivity": 3.39, "refractive_index_at_589_nm": 1.89, "refractive_index_at_589_nm_by_polarisation": {"across c": 1.9, "along c": 1.87}, "birefringence_at_long_wavelengths": 0.021, "birefringence_at_589_nm": 0.031, "abbe_number": 23, "onset_of_direct_absorption_at_1_per_μm_eV": 3.42, "onset_above_band_gap_eV": 0.25, "onset_of_direct_absorption_at_10_per_μm_eV": 5.67, "direct_absorption_at_589_nm_per_μm": 0, "efficiency_of_an_ideal_solar_cell_0.5_μm_thick_by_direct_absorption_percent": 1.5}, "ground_state": {"method": "r²SCAN", "program": "dft", "energy_above_hull_meV_per_atom": 0, "magnetic_order": "none"}, "notes_on_the_results": {"notes": ["Every transition is moved up by 0.97 eV, which makes the least direct gap 3.17 eV, as in HSE06. That is also its band gap.", "The transition across r²SCAN's least direct gap, at Γ, is forbidden or nearly so: its Kane energy 2|p|²/m is under 0.01 eV. The first transition at that point whose mean Kane energy is 1 eV or more lies 2.62 eV higher.", "The polarisations' onsets lie close together: their spread, from where one reaches 1 per μm to where all do, is 0.06 eV.", "Up to 10 eV, the mean ε₂, smoothed by 0.1 eV, has peaks of 0.83 at 3.8 eV, 3.3 at 6.0 eV and 5.4 at 6.8 eV.", "Sunlight (AM1.5G) offers 1.1 mA/cm² above the band gap of 3.17 eV, of which a film 500 nm thick on a mirror, with no reflection at its front, absorbs 0.6. With only the radiative loss of a perfect absorber with that gap, a film's efficiency would be 1.5%."]}, "run_times": {"this_property": ["HSE06 single point with band energies (12 atoms, 75 k-points, bands at 6 k-points): 23 s on 16 vCPUs (Intel Xeon).", "r²SCAN single point with independent-particle optics (12 atoms, 5×5×5 k-mesh, 72 bands, k·p interpolation between the k-points): 37 s on 4 vCPUs (Intel Xeon).", "r²SCAN single point with independent-particle optics (12 atoms, 5×5×5 k-mesh, 1 k-point for the optics, 24 empty bands): 14 s on 4 vCPUs (Intel Xeon).", "Together these used 9.5 vCPU-minutes."]}}